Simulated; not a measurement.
{"formula": "Cd(PF6)Cl", "space_group": "P1", "property": "orbital make-up of the electronic states", "method": {"name": "r²SCAN+rVV10, with Löwdin's projections of the states", "program": "our DFT code", "known_error": "In our tests on 61 crystals, our DFT code and VASP agreed within 0.05 eV on a centre and 1 point on a share nine times in ten, but another choice of orbitals often changes a share by 10 to 60% of itself, and typically moves a centre by 0.1 eV, or by 0.3 for an early metal's d and 0.7 for a metal's p."}, "notes": ["Our DFT code projects the states on free atoms' orbitals, made orthogonal by Löwdin's method, and our own script averages over energy, so counts and shares are approximate.", "A shell's centre is the mean energy of the middle 80% of its filled states, over all its element's atoms, and its marks are the means around their 10% and 90% points. Its count includes its share of the bonds, so a formally empty shell has one too.", "What a shell has below the lowest energy that is counted, as in the 2s bands of N, O and F, is left out, so its count can be short.", "In our tests against measurement (in arXiv:1505.05245 and arXiv:2007.11150), r²SCAN put the d states of Zn and Cd 1.6 to 3.2 eV too high.", "Energies are from the valence-band top, and states are counted down to −12 eV, or −17 for Cd 4d. A shell may have gaps between its marks, so its centre is a mean and needn't be a level. Weight in a distant band can pull a mark far out, and the centre too.", "The shares of the highest filled and the lowest empty state are means over any states that are degenerate with them. Those within 0.3 eV can differ, since a flatter band nearby can outweigh that state.", "The remaining notes are on the crystal's structure and ground state.", "The gap of a halide in r²SCAN+rVV10 is typically 25 to 35% too narrow, by our tests."], "caution": "Some of these results are doubtful; see the notes after them.", "structure": {"cell": {"a": 4.54, "b": 5.089, "c": 5.588, "alpha": 94.49, "beta": 90.52, "gamma": 101.19}, "sites": [["Cd", "1a", 0, 0, 0], ["P", "1a", 0.9729, 0.4374, 0.6193], ["Cl", "1a", 0.4851, 0.9274, 0.1506], ["F", "1a", 0.1095, 0.3414, 0.3707], ["F", "1a", 0.1759, 0.7338, 0.6209], ["F", "1a", 0.2421, 0.3411, 0.7693], ["F", "1a", 0.7077, 0.5251, 0.4842], ["F", "1a", 0.777, 0.1363, 0.6422], ["F", "1a", 0.8438, 0.5276, 0.8831]], "relaxed_in": "r²SCAN+rVV10", "starting_structure": "a calculated one from the Alexandria database"}, "values": {"filled_shells": {"Cd 4d": {"electrons_per_atom": 10.0, "centre_eV": -6.39, "lower_mark_eV": -7.0, "upper_mark_eV": -5.1}, "P 3p": {"electrons_per_atom": 0.8, "centre_eV": -7.13, "lower_mark_eV": -7.5, "upper_mark_eV": -5.9}, "Cl 3p": {"electrons_per_atom": 5.6, "centre_eV": -0.6, "lower_mark_eV": -3.0, "upper_mark_eV": -0.1}, "F 2p": {"electrons_per_atom": 5.6, "centre_eV": -4.04, "lower_mark_eV": -7.4, "upper_mark_eV": -2.0}}, "shares_within_0.3_eV_of_the_valence_band_top_percent": {"Cl 3p": 92, "F 2p": 4, "Cd 4d": 2, "the rest": 2}, "shares_within_0.3_eV_of_the_conduction_band_bottom_percent": {"Cl 3p": 7, "F 2p": 4, "the rest": 88}, "shares_of_the_highest_filled_state_percent": {"Cl 3p": 96, "F 2p": 2, "Cd 4d": 2}, "shares_of_the_lowest_empty_state_percent": {"Cl 3p": 6, "F 2p": 3, "the rest": 91}}, "ground_state": {"method": "r²SCAN+rVV10", "program": "our DFT code", "energy_above_hull_meV_per_atom": 24, "magnetic_order": "none"}, "notes_on_the_results": {"notes": ["The rest of the states lies in shells that aren't named, such as most elements' outer s, or in no orbital, as between the atoms. At the conduction-band bottom it is so large that the named shells are a poor description. Most metals' empty p shells aren't projected on, so their neighbours' counts and shares take in part of that weight.", "The remaining notes are on the crystal's structure and ground state.", "The crystal's strongest bonds, judged by their lengths, formed layers before its relaxation, and now form a three-dimensional network."]}, "run_times": {"this_property": ["Our DFT code, r²SCAN+rVV10 single point with density of states (9 atoms, 150 k-points, 1,430-point k-mesh for the density of states): 93 s on 16 vCPUs (Intel Xeon)."]}}